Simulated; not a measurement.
{"formula": "TmPd2In", "space_group": "Fm-3m", "property": "plasma frequency and Fermi velocity", "method": {"name": "r²SCAN", "program": "Our DFT code and BoltzTraP2 26.3.1", "known_error": "In our tests on 28 metals, its plasma frequencies missed the measured ones by 13% in the median and were mostly too high, most of all in the magnets Fe and FeSn, at 1.7 and 2.6 times the measured."}, "notes": ["BoltzTraP2 interpolated the bands from 104 irreducible k-points. The sums over the Fermi surface are at 300 K, without spin–orbit coupling. The plasma frequency is Drude's, unscreened. All electrons are taken to have one mean free path λ, which isn't calculated. Correlations that make electrons heavier are left out.", "The remaining notes are on the crystal's structure and ground state.", "Tm is calculated as trivalent, with its 4f electrons held in the core, so their moment and levels are left out. Its PAW file is pslibrary's, regenerated with an added f projector that was set by agreement with VASP."], "caution": "The crystal's structure or ground state is in some doubt; see the notes after the results.", "structure": {"cell": {"a": 6.678}, "sites": [["Tm", "4a", 0, 0, 0], ["Pd", "8c", 0.25, 0.25, 0.25], ["In", "4b", 0.5, 0.5, 0.5]], "relaxed_in": "r²SCAN", "starting_structure": "a calculated one from the Materials Project"}, "values": {"plasma_frequency_eV": 6.24, "rms_fermi_velocity_1e5_m_per_s": 7.84, "resistivity_times_mean_free_path_1e-16_ohm_m2": 10.1}, "ground_state": {"method": "r²SCAN", "program": "our DFT code", "energy_above_hull_meV_per_atom": 0, "magnetic_order_without_4f_moments": "none"}, "notes_on_the_results": {"notes": ["The remaining notes are on the crystal's structure and ground state.", "Learned potentials relaxed some other structures of this formula and put them higher, and DFT didn't calculate them, so one may still be lower."]}, "run_times": {"this_property": ["Our DFT code, r²SCAN single point with band energies, 3 runs (4 atoms, 9×9×9 k-mesh): from 7 s (bands at 45 k-points) to 10 s (bands at 320 k-points) on 4 vCPUs (AMD EPYC), summing to 25 s.", "BoltzTraP2, band interpolation and Boltzmann transport, 2 runs (4 atoms, 4 bands): 8 s (45 irreducible k-points) and 10 s (104 irreducible k-points) on 4 vCPUs (Intel Xeon).", "Together these used 2.9 vCPU-minutes."]}}